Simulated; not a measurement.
{"formula": "MgPd2Sn2", "space_group": "Pmmn", "property": "electric field gradients and quadrupole couplings", "method": {"name": "r²SCAN", "program": "our DFT code", "known_error": "In our tests on 74 crystals, 83 quadrupole couplings of various elements lay typically 10% from the measured ones, and within 25% four times in five, though small ones can be far off."}, "notes": ["The gradients are for atoms at rest. Vzz is the tensor's principal value of largest size. A coupling is the size of eQVzz/h, for the isotope's tabulated quadrupole moment Q (Stone, IAEA, INDC(NDS)-0833, 2021). A site's number counts its element's sites in the structure's order.", "Spin–orbit coupling is left out, which can move the gradients at and beside Sn. In our tests it moved some heavy elements' by next to nothing, and Bi's in Bi₂Se₃ by over half."], "caution": "Some of these results are doubtful; see the notes after them.", "structure": {"origin_choice": 2, "cell": {"a": 4.51, "b": 4.586, "c": 9.514}, "sites": [["Mg", "2a", 0.25, 0.25, 0.1714], ["Pd", "2b", 0.25, 0.75, 0.0027], ["Pd", "2b", 0.25, 0.75, 0.3326], ["Sn", "2a", 0.25, 0.25, 0.4959], ["Sn", "2a", 0.25, 0.25, 0.8319]], "relaxed_in": "r²SCAN", "starting_structure": "a calculated one from the Alexandria database"}, "values": {"sites": {"Mg": {"Vzz_1e21_V_per_m2": -0.94, "asymmetry": 0.81, "Vzz_axis": "along b", "isotope": "25Mg", "quadrupole_coupling_size_MHz": 4.51, "highest_NQR_line_MHz": 1.23}, "Pd1": {"Vzz_1e21_V_per_m2": 1.13, "asymmetry": 0.17, "isotope": "105Pd", "quadrupole_coupling_size_MHz": 18.1, "highest_NQR_line_MHz": 5.4}, "Pd2": {"Vzz_1e21_V_per_m2": 0.86, "asymmetry": 0.25, "isotope": "105Pd", "quadrupole_coupling_size_MHz": 13.7, "highest_NQR_line_MHz": 4.06}, "Sn1": {"Vzz_1e21_V_per_m2": -7.51, "asymmetry": 0.21}, "Sn2": {"Vzz_1e21_V_per_m2": -11.6, "asymmetry": 0.11}}}, "ground_state": {"method": "r²SCAN", "program": "our DFT code", "energy_above_hull_meV_per_atom": 0, "magnetic_order": "none"}, "notes_on_the_results": {"notes": ["The gradient at Pd1 and Pd2 is what is left of large parts that cancel. In our repeats of gradients over 0.3 × 10²¹ V/m² that passed our other checks, our DFT code's and VASP's sizes differed by over a quarter at 3 of 36 sites of Pd and 12 of 55 of Pt.", "At Pd1, Pd2, Sn1 and Sn2, a coarser mesh of k-points may change the gradient by up to a quarter, or by 0.04 × 10²¹ V/m² where it is small.", "Where the asymmetry is near 1, Vzz's sign and axis say little."]}, "run_times": {"this_property": ["Our DFT code, r²SCAN single point with electric field gradients, 2 runs (10 atoms): 19 s (968 k-points) and 24 s (2,028 k-points) on 16 vCPUs (AMD EPYC)."]}}